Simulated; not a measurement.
{"formula": "ZrMn4As2", "space_group": "P4_2/mnm", "property": "altermagnetism and spin splitting", "method": {"name": "r²SCAN", "program": "The DFT code and BoltzTraP2 26.3.1", "known_error": "Its classing of a given order agreed with a second analysis for all 137 antiferromagnets in our tests, and r²SCAN overstated the largest splitting by 40% in the one metal that we set against photoemission (Yang et al., arXiv:2405.12575)."}, "notes": ["The remaining notes are on the crystal's structure and ground state.", "r²SCAN can give a metal moments that are too large, or that the real one lacks, and can choose the wrong order.", "r²SCAN's large moments on Mn made several metals' volumes over 5% too large in our tests."], "structure": {"cell": {"a": 7.303, "c": 3.941}, "sites": [["Zr", "2a", 0, 0, 0], ["Mn", "8i", 0.1499, 0.5953, 0], ["As", "4f", 0.2955, 0.2955, 0]], "relaxed_in": "r²SCAN", "starting_structure": "a guess, made by putting other elements into another crystal's structure, and relaxing or resizing it with learned potentials"}, "values": {"is_altermagnet": true, "largest_spin_moment_within_a_sphere_μB": 3.04, "wave_type": "d", "mean_splitting_in_the_top_1_eV_of_filled_states_eV": 0.078, "mean_splitting_in_the_bottom_1_eV_of_empty_states_eV": 0.075, "largest_splitting_in_those_filled_states_eV": 0.489, "largest_spin_polarisation_of_a_current_percent": 6, "is_clearly_below_other_sorts_of_order": null, "best_other_order_less_best_altermagnet_meV_per_magnetic_atom": 43}, "ground_state": {"method": "r²SCAN", "program": "dft", "energy_above_hull_meV_per_atom": 88, "magnetic_order": "antiferromagnetic"}, "notes_on_the_results": {"notes": ["In the calculated order, spins are parallel out to 2.63 Å, and opposed in all of the Mn–Mn pairs at 2.69 Å. The real crystal's pattern can be another.", "It is an altermagnet, of d-wave type. No translation or inversion takes one spin's atoms to the other's, but a fourfold screw rotation does. So the two spins' bands are split, with a sign that changes across two surfaces through Γ. Of the orders that were searched, the best that isn't an altermagnet lies 74 meV per Mn higher. That compares the best order of each sort on the structure and k-points of the search's rougher runs, and so leaves out what each gains by relaxing. An order that alternates from cell to cell is no altermagnet. For each of the 5 distinct ways to double the cell, the one that is most like this order was also run, with no atom moved from this order's own relaxed structure. The lowest of those, which alternates across the (100) planes, lies 43 meV per Mn higher. The energy that is given for the best other order counts the lowest of the doubled cells too.", "The splittings leave out spin–orbit coupling, and are between each band and the same band of the other spin at its k-point. A mean splitting is over a mesh of 1,009 k-points that is skewed to keep off the planes where symmetry allows no splitting. The largest splitting found in the top 1 eV of the filled states is 0.49 eV, between −1.46 and −0.97 eV from the Fermi level, at a point near k = (0.29, 0.29, 0.4). Bands are paired in order of energy, which understates a splitting where they cross. By BoltzTraP2, at 300 K and with one relaxation time for both spins, a current is polarised by up to 6%, one way along [1 1 0] and the other way along [1 −1 0]. Here k is in the reciprocal axes of the conventional cell."]}, "run_times": {"this_property": ["r²SCAN single point with band energies (14 atoms, 400 k-points, bands at 504 k-points, spin-polarised): 58 s on 16 vCPUs (Intel Xeon).", "BoltzTraP2, band interpolation and Boltzmann transport for one spin (14 atoms, 9 bands, 176 irreducible k-points): 2 s on 16 vCPUs (AMD EPYC).", "r²SCAN single point, 6 runs (spin-polarised): from 11 s (14 atoms, 192 k-points) to 90 s (28 atoms, 96 k-points) on 16 vCPUs (Intel Xeon), summing to 4.1 min.", "Together these used 82 vCPU-minutes."]}}